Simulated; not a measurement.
{"formula": "Co7Zn", "space_group": "Fm-3m", "property": "plasma frequency and Fermi velocity", "method": {"name": "r²SCAN", "program": "The DFT code and BoltzTraP2 26.3.1", "known_error": "In our tests on 28 metals, its plasma frequencies missed the measured ones by 13% in the median and were mostly too high, most of all in the magnets Fe and FeSn, at 1.7 and 2.6 times the measured."}, "notes": ["BoltzTraP2 interpolated the bands from 511 irreducible k-points. The sums over the Fermi surface are at 300 K, without spin–orbit coupling. The plasma frequency is Drude's, unscreened. All electrons are taken to have one mean free path λ, which isn't calculated. Correlations that make electrons heavier are left out.", "These are the figures of the magnetic order that is given, and can change much with that order.", "The remaining notes are on the crystal's structure and ground state.", "r²SCAN puts the magnetic metals Cr, Fe and Co too low in energy beside many of their compounds, so one that has been made can seem unstable, most of all where that element is among its competing phases.", "r²SCAN can give a metal moments that are too large, or that the real one lacks, and can choose the wrong order."], "values": {"plasma_frequency_eV": 5.13, "rms_fermi_velocity_1e5_m_per_s": 3.44, "resistivity_times_mean_free_path_1e-16_ohm_m2": 10.5, "spin_polarisation_of_current_percent": 65}, "structure": {"cell": {"a": 7.093}, "sites": [["Co", "4a", 0, 0, 0], ["Co", "24d", 0, 0.25, 0.25], ["Zn", "4b", 0.5, 0.5, 0.5]], "relaxed_in": "r²SCAN", "starting_structure": "a calculated one from the Alexandria database"}, "ground_state": {"method": "r²SCAN", "program": "dft", "energy_above_hull_meV_per_atom": 69, "magnetic_order": "ferromagnetic"}, "notes_on_the_results": {"notes": ["The mean plasma frequency is 4.66 eV for the majority spin and 2.16 eV for the minority spin, which add in squares. In these sums the two spins have 0.11 and 0.84 states per eV and atom, with root-mean-square velocities of 9.31 and 1.54 × 10⁵ m/s. With one relaxation time, the current's spin polarisation is 65%, in favour of the majority spin."]}, "run_times": {"this_property": ["r²SCAN single point with band energies, 2 runs (8 atoms, 1,024 k-points, spin-polarised): 33 s (bands at 35 k-points) and 44 s (bands at 84 k-points) on 4 vCPUs (Intel Xeon).", "r²SCAN single point with band energies, 6 runs (8 atoms, 1,024 k-points, spin-polarised): from 8 s (bands at 195 k-points) to 32 s (bands at 320 k-points) on 16 vCPUs, summing to 96 s.", "BoltzTraP2, band interpolation and Boltzmann transport, 4 runs (8 atoms): from 39 s (15 bands, 35 irreducible k-points) to 71 s (16 bands, 511 irreducible k-points) on 4 vCPUs (AMD EPYC), summing to 3.5 min.", "Together these used 45 vCPU-minutes."]}}